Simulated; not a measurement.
{"material": "amorphous SiO₂/largely crystalline HfO₂ with an oxide layer of 75% Dy and 25% Zr", "family": "dipole layers between amorphous silica and largely crystalline hafnia", "design": {"dopant": "Dy", "codopant": "Zr", "share": 25}, "added_cations_1e14_per_cm2": {"Dy": 5.44, "Zr": 1.81}, "method": "Learned potentials made this structure. NEP89 quenched the two films, and PET-MAD relaxed them, and then, with every mass set to 25 u, melted the middle of the stack at 5000 K, held it at 3200 K for 4.5 ps, cooled it to 1400 K in 9 ps and then to 100 K, and relaxed it. r²SCAN in our DFT code at 500 eV (PAW, Γ point, dipole correction) then relaxed it for up to 12 steps, towards 0.12 eV/Å. Atoms tagged 0 stayed where the potentials put them, and those tagged 2 moved as one body. The undoped stacks' and crystalline oxides' values were calculated beforehand in our DFT code, with the same PAW files. A threshold shift is the vacuum step of a blank, which is the same stack with a layer of HfO₂, less this stack's. The learned potential is poor for open 4f shells, so it melted Y in place of Dy, and only the DFT relaxation tells the two apart. There Dy is trivalent, with its 4f electrons held in the core, so their levels are left out of the gap.", "check_against_measurements": "This method missed its check: for six elements, differences between mean shifts were 0.32 V off, where 0.25 was allowed and predicting no change gives 0.44. That supports a large change's direction, and not its size. The other quantities are unchecked. Measured with Dy alone, in other stacks: about −0.25 V from a 1 nm cap, of which an unknown share reached the interface (Van Elshocht et al., Journal of Vacuum Science and Technology B 27, 209, 2009). No measured shift was compared for Zr.", "limits": "There is no silicon channel, gate metal or fixed charge, and the layer was put at the interface by hand. The potentials have no explicit long-range electrostatics. PET-MAD's energies favour large dipoles more than r²SCAN's do, so it probably exaggerates differences between layers. The slab's free faces can set its gap. The melt's height is fixed by an assumed volume for each oxide, which the added thickness mostly repeats.", "note": "This is one small glass. Its step scatters from glass to glass by 0.6 to 1.2 V, depending on the layer, so only the mean of many is a prediction. A state's shares are as our DFT code divides it among the atoms, and another division would give other shares.", "caution": "Some of these results are doubtful; see the notes after them.", "zero_of_the_shifts": "The blank only adds HfO₂ to HfO₂, which should shift nothing, yet its vacuum step lies 0.26 ± 0.05 V from that of the stack with no layer, for an unknown cause. So the zero of these shifts is unsure by about that much, and those from the blank were mostly more negative than the measured ones.", "threshold_shift_of_all_cells_V": {"mean": -0.361, "standard_error": 0.074, "cells": 127, "mean_from_the_stack_with_no_layer": -0.1}, "r2SCAN": {"vacuum_step_hafnia_less_silica_eV": -1.306, "slab_gap_eV": 4.298, "highest_filled_state_shares": {"O": 0.95, "Si": 0.01, "Hf": 0.01, "Dy": 0.03, "Zr": 0.0}, "lowest_empty_state_shares": {"O": 0.4, "Si": 0.0, "Hf": 0.6, "Dy": 0.0, "Zr": 0.0}, "threshold_shift_V": -1.079, "largest_force_left_eV_per_angstrom": 0.114, "dopants": {"Dy": {"effective_coordination_number": 4.48, "oxygen_bond_angstrom": 2.211, "share_of_its_oxygens_on_Si": 0.68, "share_of_its_oxygens_on_Hf": 0.27}, "Zr": {"effective_coordination_number": 4.08, "oxygen_bond_angstrom": 1.999, "share_of_its_oxygens_on_Si": 0.25, "share_of_its_oxygens_on_Hf": 0.62}}, "Si_O_Si_bridges": 39, "oxygens_on_one_Si": 18, "O_O_bonds": 0}, "structure_from_the_learned_potentials": {"cell_angstrom": [10.5, 10.5, 29.0], "elements": "O Si Si Si O O O Si O O O Si Si O Si O Si Si Si O Si O O Si O O O Si Si O O O O O Si O O Si O O Si O O O O Si O O Si O O O O Si O Si O O O Si Si O O Si O O O O O O O O Hf O O Hf O O O O Hf O O Hf Hf O Hf O O O Hf O Hf O O O O O Hf O Hf O O O Hf O O Hf O O Hf Hf O O Hf O O O O Hf Hf O O O O Hf O Hf O O Hf O O O Hf O O O Hf O Hf O O Hf O Dy O Zr O Dy O Dy O O O O Dy Zr O O O O Dy O Dy", "tags": "111000111110010001101110010110011100010110000011001010110000011100100001212122111212211222111112212121112212111121222211221111222212112222221121111111111111111111111", "positions_angstrom": [[2.991, 4.838, 11.94], [4.24, 4.015, 11.36], [6.344, 7.45, 9.045], [1.159, 3.825, 5.86], [6.919, 7.622, 5.876], [6.469, 1.469, 6.097], [10.166, 4.305, 9.888], [8.977, 3.756, 10.89], [10.225, 3.773, 14.395], [7.575, 0.261, 11.018], [4.307, 10.397, 11.126], [8.874, 3.632, 6.186], [10.361, 4.846, 8.361], [2.494, 1.127, 12.847], [3.841, 4.795, 5.664], [1.033, 4.197, 7.447], [7.846, 0.888, 6.775], [8.22, 1.122, 9.852], [3.978, 9.252, 9.995], [4.77, 3.497, 5.265], [6.82, 5.834, 11.628], [9.849, 0.889, 9.965], [3.022, 9.237, 14.984], [8.081, 8.376, 6.76], [1.217, 0.791, 8.097], [8.231, 4.976, 11.655], [1.856, 8.238, 7.278], [3.995, 1.023, 12.346], [0.544, 10.457, 9.311], [8.982, 2.022, 6.479], [10.392, 9.069, 8.73], [5.607, 4.794, 11.765], [3.104, 8.018, 10.542], [4.691, 3.66, 17.861], [2.26, 1.358, 6.994], [3.602, 4.779, 7.263], [3.718, 9.927, 8.488], [9.138, 2.771, 13.705], [2.317, 4.683, 5.072], [8.021, 2.743, 10.059], [8.871, 6.437, 16.947], [7.567, 8.204, 8.319], [1.594, 2.268, 5.846], [10.159, 4.002, 5.234], [4.715, 6.122, 5.342], [6.066, 3.047, 6.148], [6.645, 7.049, 12.698], [5.52, 8.59, 9.883], [0.318, 7.854, 7.753], [0.245, 6.421, 8.527], [1.438, 10.195, 10.596], [8.157, 9.908, 6.219], [7.67, 6.648, 18.089], [4.162, 3.597, 8.206], [9.638, 2.861, 12.102], [10.385, 3.879, 16.007], [7.372, 3.883, 5.624], [3.384, 2.216, 7.807], [7.768, 0.681, 8.36], [3.17, 9.232, 7.111], [5.41, 7.195, 6.352], [4.073, 3.999, 9.734], [6.898, 6.42, 10.119], [1.565, 8.635, 14.747], [5.585, 6.609, 7.867], [2.811, 0.039, 6.218], [4.46, 2.479, 11.81], [9.612, 7.793, 6.632], [8.996, 4.578, 7.508], [4.389, 8.449, 6.42], [5.712, 3.369, 7.72], [10.461, 2.336, 16.517], [4.311, 0.013, 23.5], [4.506, 5.205, 19.957], [5.784, 0.014, 22.115], [3.246, 0.075, 19.774], [3.019, 8.771, 23.872], [8.304, 7.012, 21.92], [7.205, 1.786, 20.245], [7.203, 8.661, 20.137], [0.56, 1.686, 18.394], [8.307, 3.513, 21.922], [2.942, 1.724, 16.166], [4.312, 3.514, 23.502], [6.896, 5.266, 22.406], [2.132, 3.476, 18.339], [0.845, 5.234, 18.667], [5.779, 7.015, 22.112], [0.212, 1.763, 23.923], [0.212, 8.765, 23.925], [6.013, 1.76, 18.468], [4.625, 0.094, 18.108], [8.592, 3.506, 19.839], [4.515, 1.825, 19.906], [6.071, 1.771, 16.391], [3.058, 0.015, 21.914], [5.459, 8.762, 23.928], [1.941, 8.795, 20.204], [9.563, 3.513, 23.503], [4.994, 7.042, 18.371], [1.645, 5.268, 22.401], [1.926, 1.757, 20.243], [4.442, 8.881, 19.973], [1.898, 0.017, 18.271], [1.649, 1.766, 22.399], [0.528, 7.017, 22.11], [6.349, 5.465, 16.286], [6.899, 1.764, 22.408], [1.237, 4.704, 16.406], [10.162, 3.591, 18.59], [5.819, 8.936, 18.421], [8.657, 7.002, 19.892], [5.783, 3.515, 22.115], [7.196, 5.278, 20.228], [1.648, 8.766, 22.398], [0.532, 0.015, 22.109], [0.21, 5.265, 23.925], [5.457, 5.265, 23.928], [9.794, 5.384, 20.112], [3.403, 3.498, 19.87], [9.561, 7.014, 23.502], [8.31, 0.008, 21.922], [2.071, 6.999, 18.352], [8.638, 7.52, 15.801], [9.887, 10.419, 17.95], [8.598, 10.426, 19.73], [3.056, 3.516, 21.918], [9.566, 0.012, 23.501], [8.27, 5.266, 23.876], [8.272, 1.766, 23.877], [0.804, 8.776, 18.32], [3.016, 5.27, 23.872], [7.191, 0.046, 18.317], [7.528, 9.3, 14.113], [6.897, 8.764, 22.405], [3.052, 7.024, 21.916], [0.531, 3.516, 22.11], [3.02, 1.767, 23.871], [4.308, 7.016, 23.5], [5.46, 1.764, 23.928], [3.445, 7.068, 19.814], [9.79, 8.693, 19.801], [8.27, 8.764, 23.878], [5.994, 5.273, 18.46], [10.085, 6.854, 17.977], [0.535, 0.663, 12.356], [5.057, 0.434, 13.448], [3.101, 3.545, 16.388], [5.751, 8.848, 16.396], [6.449, 9.554, 12.279], [0.469, 9.549, 13.859], [9.303, 9.854, 15.304], [7.653, 3.267, 14.087], [1.695, 7.272, 13.852], [7.245, 3.497, 18.279], [9.421, 1.209, 13.986], [2.102, 6.719, 11.895], [6.308, 3.574, 15.553], [4.484, 3.846, 14.959], [1.997, 5.237, 20.299], [9.138, 4.905, 16.467], [0.728, 8.665, 16.198], [6.617, 7.456, 15.02], [9.69, 1.626, 19.91], [4.437, 0.146, 15.686]]}, "structure_after_r2SCAN": {"cell_angstrom": [10.5, 10.5, 29.0], "elements": "O Si Si Si O O O Si O O O Si Si O Si O Si Si Si O Si O O Si O O O Si Si O O O O O Si O O Si O O Si O O O O Si O O Si O O O O Si O Si O O O Si Si O O Si O O O O O O O O Hf O O Hf O O O O Hf O O Hf Hf O Hf O O O Hf O Hf O O O O O Hf O Hf O O O Hf O O Hf O O Hf Hf O O Hf O O O O Hf Hf O O O O Hf O Hf O O Hf O O O Hf O O O Hf O Hf O O Hf O Dy O Zr O Dy O Dy O O O O Dy Zr O O O O Dy O Dy", "tags": "111000111110010001101110010110011100010110000011001010110000011100100001212122111212211222111112212121112212111121222211221111222212112222221121111111111111111111111", "positions_angstrom": [[3.099, 4.749, 11.964], [4.329, 3.949, 11.329], [6.367, 7.416, 9.033], [1.159, 3.825, 5.86], [6.919, 7.622, 5.876], [6.469, 1.469, 6.097], [10.241, 4.288, 9.875], [9.034, 3.71, 10.83], [10.418, 3.627, 14.16], [7.576, 0.292, 11.0], [4.33, 10.302, 11.114], [8.874, 3.632, 6.186], [10.361, 4.846, 8.361], [2.651, 1.134, 12.834], [3.841, 4.795, 5.664], [1.033, 4.197, 7.447], [7.846, 0.888, 6.775], [8.247, 1.123, 9.836], [3.983, 9.192, 9.97], [4.77, 3.497, 5.265], [6.903, 5.761, 11.531], [9.868, 0.863, 9.948], [3.259, 9.069, 14.644], [8.081, 8.376, 6.76], [1.217, 0.791, 8.097], [8.332, 4.944, 11.608], [1.856, 8.238, 7.278], [4.128, 0.979, 12.285], [0.558, 10.446, 9.296], [8.982, 2.022, 6.479], [10.392, 9.069, 8.73], [5.719, 4.7, 11.689], [3.099, 7.932, 10.434], [5.004, 3.491, 17.51], [2.26, 1.358, 6.994], [3.602, 4.779, 7.263], [3.718, 9.927, 8.488], [9.277, 2.644, 13.544], [2.317, 4.683, 5.072], [8.054, 2.752, 9.98], [9.184, 6.284, 16.655], [7.567, 8.204, 8.319], [1.594, 2.268, 5.846], [10.159, 4.002, 5.234], [4.715, 6.122, 5.342], [6.066, 3.047, 6.148], [6.715, 6.986, 12.57], [5.533, 8.521, 9.89], [0.318, 7.854, 7.753], [0.245, 6.421, 8.527], [1.513, 10.179, 10.531], [8.157, 9.908, 6.219], [7.976, 6.512, 17.784], [4.162, 3.597, 8.206], [9.739, 2.755, 11.949], [10.652, 3.724, 15.76], [7.372, 3.883, 5.624], [3.384, 2.216, 7.807], [7.768, 0.681, 8.36], [3.17, 9.232, 7.111], [5.41, 7.195, 6.352], [4.067, 4.031, 9.719], [6.978, 6.34, 10.028], [1.775, 8.511, 14.481], [5.585, 6.609, 7.867], [2.811, 0.039, 6.218], [4.584, 2.395, 11.654], [9.612, 7.793, 6.632], [8.996, 4.578, 7.508], [4.389, 8.449, 6.42], [5.712, 3.369, 7.72], [10.807, 2.169, 16.213], [4.714, -0.183, 23.18], [4.87, 4.996, 19.661], [6.186, -0.182, 21.795], [3.6, -0.118, 19.471], [3.421, 8.575, 23.552], [8.706, 6.817, 21.601], [7.595, 1.573, 19.92], [7.574, 8.474, 19.837], [0.924, 1.501, 18.067], [8.709, 3.318, 21.602], [3.192, 1.511, 16.002], [4.714, 3.318, 23.183], [7.298, 5.071, 22.087], [2.438, 3.311, 18.046], [1.178, 5.059, 18.368], [6.181, 6.819, 21.793], [0.615, 1.567, 23.603], [0.614, 8.569, 23.606], [6.362, 1.544, 18.169], [4.966, -0.105, 17.852], [8.937, 3.317, 19.511], [4.883, 1.651, 19.602], [6.346, 1.542, 16.118], [3.46, -0.181, 21.595], [5.862, 8.567, 23.608], [2.313, 8.594, 19.895], [9.966, 3.318, 23.184], [5.318, 6.849, 18.099], [2.047, 5.072, 22.081], [2.303, 1.572, 19.918], [4.801, 8.685, 19.701], [2.238, -0.19, 17.976], [2.051, 1.57, 22.08], [0.93, 6.821, 21.79], [6.601, 5.296, 16.024], [7.301, 1.568, 22.088], [1.509, 4.556, 16.117], [10.473, 3.415, 18.25], [6.16, 8.732, 18.162], [9.015, 6.819, 19.577], [6.186, 3.319, 21.796], [7.576, 5.092, 19.904], [2.05, 8.57, 22.079], [0.935, -0.18, 21.79], [0.612, 5.069, 23.606], [5.859, 5.069, 23.609], [10.163, 5.205, 19.809], [3.757, 3.309, 19.547], [9.964, 6.819, 23.183], [8.712, -0.188, 21.603], [2.4, 6.812, 18.042], [8.94, 7.36, 15.509], [10.21, 10.248, 17.624], [8.96, 10.251, 19.404], [3.458, 3.32, 21.599], [9.968, -0.184, 23.182], [8.672, 5.071, 23.557], [8.675, 1.57, 23.558], [1.146, 8.584, 18.027], [3.418, 5.074, 23.552], [7.543, -0.165, 17.985], [7.718, 9.186, 13.965], [7.299, 8.568, 22.086], [3.454, 6.828, 21.597], [0.933, 3.321, 21.791], [3.422, 1.571, 23.552], [4.711, 6.82, 23.181], [5.862, 1.568, 23.609], [3.787, 6.868, 19.504], [10.148, 8.517, 19.499], [8.672, 8.568, 23.559], [6.32, 5.086, 18.162], [10.4, 6.678, 17.683], [0.712, 0.651, 12.293], [5.236, 0.411, 13.346], [3.335, 3.345, 16.089], [5.978, 8.648, 16.16], [6.532, 9.476, 12.203], [0.664, 9.486, 13.688], [9.508, 9.728, 15.146], [7.809, 3.182, 13.87], [1.78, 7.151, 13.591], [7.556, 3.298, 17.971], [9.535, 1.094, 13.861], [2.072, 6.53, 11.659], [6.486, 3.389, 15.347], [4.702, 3.631, 14.66], [2.371, 5.059, 19.98], [9.409, 4.742, 16.214], [1.006, 8.5, 15.951], [6.877, 7.279, 14.812], [10.069, 1.442, 19.584], [4.67, -0.067, 15.496]]}, "notes_on_the_results": {"known_limit": "Where our DFT code holds a lanthanide's 4f shell in the core, it uses pslibrary's PAW files with an added f projector. That projector was set by agreement with VASP, so a repeat in VASP isn't wholly independent. "}, "run_times": ["melt and quench of 2 cells with the learned potential PET-MAD, 64 runs (165 atoms): 3,005 to 5,240 s each on 4 vCPUs (AMD EPYC).", "r²SCAN relaxation in our DFT code, 128 runs (165 atoms): 149 to 958 s each on 16 vCPUs (AMD EPYC, Intel Xeon).", "HSE06 single point in our DFT code, 4 runs (165 atoms): 611 to 1,019 s each on 16 vCPUs (AMD EPYC, Intel Xeon)."]}